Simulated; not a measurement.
{"formula": "MgP4O11", "space_group": "Cmce", "property": "effective masses", "method": {"name": "r²SCAN without spin–orbit coupling or phonons, as the bare bands' conductivity masses, averaged over each edge's carriers at 300 K", "program": "The DFT code and BoltzTraP2 26.3.1", "known_error": "We have no test on bands as narrow as its holes', whose masses depend strongly on the functional, and whose real carriers often hop as small polarons, while in our tests the electrons' masses of 12 semiconductors were 8% off HSE06's."}, "notes": ["A carrier's mass is the harmonic mean over directions.", "The distance to the next band is the least at one k-point, among the states within 0.1 eV of the edge.", "A density-of-states mass gives the effective density of states at 300 K, and can lie under the conductivity mass where a band isn't parabolic.", "Values are capped at 50 mₑ. A heavier mass is only rough, and the interpolation's noise can make it far too light.", "The remaining notes are on the crystal's structure and ground state.", "The gap in r²SCAN is typically 20 to 30% too narrow, by our tests."], "structure": {"cell": {"a": 12.464, "b": 11.141, "c": 12.341}, "sites": [["Mg", "8f", 0, 0.2355, 0.031], ["P", "8d", 0.1675, 0, 0], ["P", "8f", 0, 0.1047, 0.2865], ["P", "16g", 0.1756, 0.0674, 0.6589], ["O", "8e", 0.25, 0.3739, 0.25], ["O", "8f", 0, 0.1548, 0.3967], ["O", "8f", 0, 0.178, 0.1882], ["O", "16g", 0.0992, 0.0114, 0.2714], ["O", "16g", 0.1129, 0.1146, 0.9782], ["O", "16g", 0.1257, 0.1564, 0.589], ["O", "16g", 0.2482, 0.0261, 0.4012]], "relaxed_in": "r²SCAN", "starting_structure": "a calculated one from the Open Quantum Materials Database"}, "values": {"electron_mass_mₑ": 0.57, "electron_masses_by_direction_mₑ": {"along a": 0.53, "along c": 0.57, "along b": 0.62}, "electron_density_of_states_mass_mₑ": 0.57, "effective_density_of_conduction_states_at_300_K_per_cm3": 1.1e+19, "conduction_bottom_at": "Γ", "distance_to_the_next_conduction_band_eV": 0.77, "hole_mass_mₑ": "over 50", "hole_masses_by_direction_mₑ": {"along b": "over 50", "along a": "over 50", "along c": "over 50"}, "hole_density_of_states_mass_mₑ": 20, "effective_density_of_valence_states_at_300_K_per_cm3": 2.2e+21, "valence_top_at": "Γ", "distance_to_the_next_valence_band_eV": 0.0}, "ground_state": {"method": "r²SCAN", "program": "dft", "energy_above_hull_meV_per_atom": 0, "magnetic_order": "none"}, "notes_on_the_results": {"notes": ["Holes, whose edge lies at Γ: 96 mₑ along b, 98 along a and 1600 along c, with a harmonic mean of 140. Their density-of-states mass, with all bands and valleys, is 19.7 mₑ. At the edge's own wavevector, the next band lies 0.01 eV lower. Among the states within 0.1 eV of the edge, that vertical distance falls to zero."]}, "run_times": {"this_property": ["r²SCAN single point with band energies, 6 runs (64 atoms, 16 k-points): from 16 s (bands at 18 k-points) to 3.2 min (bands at 320 k-points) on 16 vCPUs, summing to 8.3 min.", "BoltzTraP2, band interpolation and Boltzmann transport (64 atoms, 12 bands, 209 irreducible k-points): 9 s on 4 vCPUs (AMD EPYC).", "Together these used 2.2 vCPU-hours."]}}